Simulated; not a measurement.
{"material": "amorphous SiO₂/largely crystalline HfO₂ with an oxide layer of 75% Nd and 25% Sr", "family": "dipole layers between amorphous silica and largely crystalline hafnia", "design": {"dopant": "Nd", "codopant": "Sr", "share": 25}, "added_cations_1e14_per_cm2": {"Nd": 5.44, "Sr": 1.81}, "method": "Learned potentials made this structure. NEP89 quenched the two films, and PET-MAD relaxed them, and then, with every mass set to 25 u, melted the middle of the stack at 5000 K, held it at 3200 K for 4.5 ps, cooled it to 1400 K in 9 ps and then to 100 K, and relaxed it. r²SCAN in our DFT code at 500 eV (PAW, Γ point, dipole correction) then relaxed it for up to 12 steps, towards 0.12 eV/Å. Atoms tagged 0 stayed where the potentials put them, and those tagged 2 moved as one body. The undoped stacks' and crystalline oxides' values were calculated beforehand in our DFT code, with the same PAW files. A threshold shift is the vacuum step of a blank, which is the same stack with a layer of HfO₂, less this stack's. The learned potential is poor for open 4f shells, so it melted La in place of Nd, and only the DFT relaxation tells the two apart. There Nd is trivalent, with its 4f electrons held in the core, so their levels are left out of the gap.", "check_against_measurements": {"summary": "This method missed its check against measured shifts twice. At first, against the stack with no layer, only three of La, Al, Y, Mg and Sc had the right sign, where four were asked. The blank was brought in after that, and Ti, Ta, Sr and three lanthanides were tried, the last with Y standing in for them in the melt. Differences between layers were then 0.32 V off (root mean square), where 0.25 was allowed and predicting no change gives 0.44. Against the blank, ten of the 11 shifts were too negative, and two of the three measured as positive weren't reproduced. The most negative shift was about twice the largest reported for it, and for the four new elements with negative measured shifts, differences were no better than predicting none. So the check supports a large change's direction, and not its size. Most measured doses are unknown, and two values are inferred from abstracts. The other elements, and the gap, thickness and energy, are unchecked.", "properties": {"threshold shift": {"bar": "missed, with differences between layers 0.32 V off, where 0.25 was allowed and predicting no change gives 0.44, and two of three measured positive shifts not reproduced", "least_change_taken_as_resolved": "0.75 V"}}}, "limits": "There is no silicon channel, gate metal or fixed charge, and the layer was put at the interface by hand. The potentials have no explicit long-range electrostatics. PET-MAD's energies favour large dipoles more than r²SCAN's do, so it probably exaggerates differences between layers. The slab's free faces can set its gap. The melt's height is fixed by an assumed volume for each oxide, which the added thickness mostly repeats.", "caution": "Some of these results are doubtful; see the notes after them.", "zero_of_the_shifts": "The blank only adds HfO₂ to HfO₂, which should shift nothing, yet its vacuum step lies 0.26 ± 0.05 V from that of the stack with no layer, for an unknown cause. So the zero of these shifts is unsure by about that much, and those from the blank were mostly more negative than the measured ones.", "cells": 127, "threshold_shift_V": {"mean": -0.916, "standard_error": 0.079}, "added_thickness_angstrom": {"mean": 2.683, "standard_error": 0.021}, "slab_gap_r2SCAN_plus_HSE06_opening_eV": {"mean": 4.831, "standard_error": 0.049}, "energy_per_cation_from_crystalline_oxide_eV": {"mean": -0.518, "standard_error": 0.032}, "single_cells_shifts_V": [0.05, -1.47, -0.58, -0.47, -0.95, -1.87, -1.38, -2.36, -1.09, -3.38, -2.87, -2.07, -1.16, -1.15, -0.94, -1.35, -2.81, -2.73, -1.68, 0.39, -1.21, -1.07, -1.79, -0.32, -1.6, 0.34, -1.41, -3.2, -0.0, -0.34, -2.66, -2.27, -1.63, -0.98, 0.3, -0.74, -1.44, -1.98, -2.46, -0.46, -1.72, -0.89, -0.21, -1.16, 0.25, 0.05, 0.79, 0.44, -0.63, -0.96, -0.91, -1.1, -1.87, -1.22, -1.2, -1.85, -1.83, -2.18, -0.24, -1.09, -0.29, -0.86, -0.31, -0.09, -1.5, -0.6, -0.32, -1.11, -0.98, -2.02, 0.7, -0.17, 0.68, -0.25, -0.94, -0.66, -0.71, -1.2, -1.29, -0.81, -0.45, 0.67, -0.91, -0.56, -0.5, -0.8, 0.76, -0.35, -0.66, -0.67, -0.92, -1.03, 0.15, -0.71, -0.95, -1.2, -0.96, -0.65, -1.86, -1.95, -1.02, -1.41, -0.48, -0.6, 0.07, -0.15, 0.57, -0.66, -2.42, -0.28, -2.01, -0.57, -0.89, -1.4, -0.46, -2.02, 0.01, -0.87, -1.88, -0.27, -0.47, 0.21, 0.2, -0.94, -0.49, 1.32, -0.88], "report": "Means over 127 cells, each ± its standard error. Learned potentials melted, quenched and relaxed them, and r²SCAN relaxed their middles further.\nLeft out: 1 because an atom of the melt reached an outer face.\nThreshold shift from the blank: −0.92 ± 0.08 V. Single cells scatter by 0.89 V, with quartiles of −1.41, −0.91 and −0.33 V.\nThat is a dipole of −0.34 ± 0.03 D for each added cation, counted positive where the hafnia's side is positive.\nFrom the stack with no layer, the shift would be −0.65 ± 0.09 V. The check against measurements didn't settle which zero is better.\nFormal ionic charges on the same atoms, with no electronic screening, would give −1.27 ± 0.33 V from the blank.\nIn 4 of the cells, HSE06 at fixed atoms moves the shift by +0.03 ± 0.02 V. That isn't included.\nNo measured shift was compared for Nd.\nMeasured with Sr alone, in other stacks: the most negative of five caps of unknown dose (Kirsch et al., Applied Physics Letters, 2008), whose shifts were 0.25 to 0.6 V in size (Sivasubramani et al., VLSI Symposium 2007).\nNd: effective coordination number 5.4, with Nd–O bonds of 2.38 Å. Of its oxygens, 49% also bind Si and 56% Hf. Its depths have a standard deviation of 2.0 Å.\nSr: effective coordination number 5.3, with Sr–O bonds of 2.53 Å. Of its oxygens, 63% also bind Si and 43% Hf. Its depths have a standard deviation of 2.3 Å.\nAgainst the stack with no layer, Si–O–Si bridges change by −2.8 ± 0.2 a cell, and oxygens on just one Si by +5.7 ± 0.4. Against the blank, whose HfO₂ itself opens about two bridges, they change by −0.8 ± 0.2 and +1.6 ± 0.4.\nThickness added to the stack with no layer: +2.68 ± 0.02 Å. The melt was held 2.82 Å taller, by an assumed 38.9 Å³ for each added cation with its oxygen, so this thickness mostly repeats an input.\nGap of the whole slab: 4.83 ± 0.05 eV, against 5.09 in the blank. It is r²SCAN's mean of 3.86 eV, plus the 0.97 eV that HSE06 adds in 4 of the cells.\nIn r²SCAN the highest filled state lies 95% on O, with 31% in the two unmelted outer layers. In r²SCAN the lowest empty state lies 52% on O, 30% on Hf, 9% on Si, 7% on Nd, with 57% in the two unmelted outer layers. A state's shares are as our DFT code divides it among the atoms, and another division would give other shares.\nEnergy to take in a cation from Nd₂O₃ (space group 206, relaxed in r²SCAN in VASP) and SrO (space group 225, relaxed in r²SCAN in VASP): −0.52 ± 0.03 eV. It includes what the fast quench leaves in the glass.\nThe learned potential is poor for open 4f shells, so it melted La in place of Nd, and only the DFT relaxation tells the two apart. There Nd is trivalent, with its 4f electrons held in the core, so their levels are left out of the gap.\nr²SCAN's root mean square force on the melted atoms was 0.31 eV/Å before it relaxed them. The largest force left in a cell has a median of 0.11 eV/Å, and is at most 1.59.", "notes_on_the_results": {"known_limit": "Where our DFT code holds a lanthanide's 4f shell in the core, it uses pslibrary's PAW files with an added f projector. That projector was set by agreement with VASP, so a repeat in VASP isn't wholly independent. "}, "run_times": ["melt and quench of 2 cells with the learned potential PET-MAD, 64 runs (163 atoms): 2,033 to 6,012 s each on 4 vCPUs (AMD EPYC, Intel Xeon).", "r²SCAN relaxation in our DFT code, 127 runs (163 atoms): 137 to 803 s each on 16 vCPUs (AMD EPYC, Intel Xeon).", "HSE06 single point in our DFT code, 4 runs (163 atoms): 498 to 912 s each on 16 vCPUs (AMD EPYC, Intel Xeon)."]}